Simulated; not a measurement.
{"formula": "Sc6AgTe2", "space_group": "P-62m", "property": "Bader charges", "method": {"name": "r²SCAN, with Bader's analysis of the density", "program": "our DFT code", "known_error": "In our tests on over 100 crystals, our DFT code's and VASP's mean charges of an element differed by 0.01 e in the median, and by about 0.3 e at most, in perchlorates, where our DFT code's match a calculation with all the electrons."}, "notes": ["Sites are numbered by element in the order of the structure's list, and are given only where an element's atoms differ by 0.05 e or more.", "A Bader charge is not an oxidation state: in a salt it's usually smaller, and in an alloy it also counts how the atoms share the space.", "Our own script averages the atoms' charges, and gives any maximum of the density on a bond between two like atoms of a non-metal or metalloid to those atoms.", "Electrons between the atoms, as in an electride, count as an atom's unless the density has a maximum there.", "The values leave out spin–orbit coupling."], "caution": "The crystal's structure or ground state is in some doubt; see the notes after the results.", "values": {"mean_charges_e": {"Sc": 1.15, "Ag": -2.95, "Te": -1.98}, "charges_of_unlike_sites_e": {"Sc1": 1.1, "Sc2": 1.2}, "mean_basin_volumes_Å3": {"Sc": 15.2, "Ag": 37.2, "Te": 37.7}}, "structure": {"cell": {"a": 7.854, "c": 3.817}, "sites": [["Sc", "3f", 0.3972, 0, 0], ["Sc", "3g", 0.7454, 0, 0.5], ["Ag", "1a", 0, 0, 0], ["Te", "2d", "1/3", "2/3", 0.5]], "relaxed_in": "r²SCAN", "starting_structure": "a calculated one from the Open Quantum Materials Database"}, "ground_state": {"method": "r²SCAN", "program": "our DFT code", "energy_above_hull_meV_per_atom": 20, "magnetic_order": "ferromagnetic", "kind_of_order_is_decided_in_this_method": false}, "notes_on_the_results": {"notes": ["The remaining notes are on the crystal's structure and ground state.", "Another structure of this formula, a measured one (COD 4331402) in space group Pnma, lies 14 meV per atom below the crystal.", "The magnetic order is undecided, since the lowest states are too close to rank with confidence. DFT often gives a metal weak moments that the real one lacks, so this one's may not be real."]}, "run_times": {"this_property": ["Our DFT code, r²SCAN single point with Bader charges (9 atoms, 637 k-points, spin-polarised): 41 s on 16 vCPUs (AMD EPYC)."]}}